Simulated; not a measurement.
{"formula": "Cu2GaAlS4", "space_group": "I-4", "property": "surface energy and band edges", "of": {"face": "(1 0 1)", "terminations": ["Cu, with S at 0.58 Å, Cu at 1.18 Å, S at 1.80 Å and Ga at 2.37 Å beneath it as cut", "S, with Al at 0.58 Å, S at 1.17 Å and Ga at 1.76 Å beneath it as cut"]}, "method": {"name": "r²SCAN on a slab, with HSE06 for the band edges that are marked so", "program": "dft", "known_error": "In our tests on ten faces, ionisation energies were on average 0.4 eV off in HSE06 and 0.8 in r²SCAN, and up to 1.1 and 1.7 too low (MgO), and seven faces' affinities 0.3 and 0.4 eV off on average, and up to 0.9 and 1.2; the surface energy is untested."}, "notes": ["The cut breaks 9.6 Cu–S (2.30 Å) and 3.2 Al–S (2.27 Å) bonds per nm², for the two new faces together.", "The slab's two sides differ, so its energy and stress are their means, and any pair of numbers is in the order of the terminations.", "The slab is bare and stoichiometric. A learned potential (PET-OMat) chose its cut and starting positions, from which r²SCAN relaxed it, with its middle held. A reconstruction may have been missed.", "The remaining notes are on the crystal's structure and ground state.", "r²SCAN puts Cu's and Ag's filled d levels too high, so such a compound's gap is typically 0.6 to 1.1 eV too narrow, and can close."], "structure": {"cell": {"a": 5.308, "c": 10.49}, "sites": [["Cu", "2a", 0, 0, 0], ["Cu", "2c", 0, 0.5, 0.25], ["Ga", "2b", 0, 0, 0.5], ["Al", "2d", 0, 0.5, 0.75], ["S", "8g", 0.2466, 0.2521, 0.626]], "relaxed_in": "r²SCAN", "starting_structure": "a calculated one from the Materials Project", "slab": {"atoms": 40, "thickness_A": 23.7, "surface_cell": {"a": 5.31, "b": 6.45, "gamma": 114.3}}}, "values": {"mean_surface_energy_J_per_m2": 0.64, "ionisation_energy_eV": [5.29, 5.57], "electron_affinity_eV": [3.58, 3.86], "ionisation_energy_hse06_eV": [5.97, 6.24], "electron_affinity_hse06_eV": [3.36, 3.63], "mean_tensile_surface_stress_averaged_over_directions_N_per_m": -0.2, "outer_atoms_move_out_from_slab_middle_A": [{"Cu": -0.83}, {"S": -0.02}]}, "ground_state": {"method": "r²SCAN", "program": "dft", "energy_above_hull_meV_per_atom": 1, "magnetic_order": "none"}, "notes_on_the_results": {"notes": ["Another cut of this face gives 0.57 J/m², as the mean of its two sides."]}, "run_times": {"this_property": ["The learned potential PET-OMat, first guess at the structure, which DFT may not use (8 atoms): 7 s on 4 vCPUs (AMD EPYC).", "The learned potential PET-OMat, screening and relaxations of candidate slabs, 3 runs (at most 128 atoms): from 32 s (1 face) to 3.8 min (14 faces) on 16 vCPUs (AMD EPYC), summing to 5.2 min.", "r²SCAN single point, 15 runs: from 11 s (48 atoms, 3 k-points, cell with vacuum) to 3.1 min (72 atoms, 44 k-points, cell with vacuum) on 16 vCPUs (AMD EPYC), summing to 9.2 min.", "r²SCAN single point, 6 runs: from 11 s (8 atoms, 112 k-points) to 19 s (24 atoms, 6 k-points, cell with vacuum) on 4 vCPUs (AMD EPYC), summing to 91 s.", "r²SCAN relaxation in a fixed cell, 8 runs (cell with vacuum): from 17 s (24 atoms, 12 k-points, 5 steps) to 77 s (72 atoms, 8 k-points, 7 steps) on 16 vCPUs (AMD EPYC), summing to 4.4 min.", "r²SCAN single point with band energies, 4 runs (cell with vacuum): from 47 s (40 atoms, 16 k-points, bands at 29 k-points) to 3.2 min (72 atoms, 8 k-points, bands at 22 k-points) on 16 vCPUs (AMD EPYC), summing to 5.8 min.", "r²SCAN single point with band energies, 2 runs (8 atoms, bands at 1 k-point): 7 s (75 k-points) and 7 s (4×4×4 k-mesh) on 4 vCPUs (AMD EPYC).", "HSE06 single point with band energies (8 atoms, 75 k-points, bands at 1 k-point): 16 s on 16 vCPUs (AMD EPYC).", "HSE06 single point, 4 runs (cell with vacuum): from 2.8 min (24 atoms, 4 k-points) to 6.4 min (48 atoms, 3 k-points) on 16 vCPUs (AMD EPYC), summing to 16 min.", "Together these used 11 vCPU-hours.", "These runs were for 4 cuts of its faces together."]}}